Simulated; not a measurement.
{"formula": "(NH4)2TiF5", "space_group": "Pnma", "property": "relaxed structure and formation energy", "method": {"name": "r²SCAN+U+rVV10 (U = 1.4 eV on Ti)", "program": "dft", "known_error": "On molecular and organic crystals with hydrogen in our tests, none with a Hubbard U, it put 14 formation energies 0.1 eV per atom below their measured enthalpies, and made volumes 5% too small, on average. Its competing phases and elements may have used any of our builds. Put on one zero, their energies agreed within 0.13 meV per atom in nine of ten, but about one magnetic run in fifty ended in another state."}, "notes": ["The hull is built from a list of measured and predicted phases of these elements, in the same method. Most of those were relaxed by a learned potential and then loosely by DFT, which in a few left the potential's cell as it was.", "The energies of the metals with a U, and of O₂, F₂ and Cl₂, each have a shift that is fitted to measured formation enthalpies.", "In our tests on fluorides of Cr and Co, the method favoured the metal's higher valence by about 0.2 eV per metal atom, which bears on the energy above the hull.", "The formation energy leaves out zero-point energy, which matters with so much hydrogen, and in our tests those of compounds rich in N–H bonds lay 0.06 to 0.19 eV per atom below their measured enthalpies.", "A label such as N1 counts that element's sites, in the structure's order.", "The formation energy is relative to N₂ molecules, H₂ molecules, Ti's fitted energy and F₂'s fitted energy.", "Our list of phases has no other structure of this formula, so none was compared.", "In our tests on six oxides and oxyhalides of Ti or V with one d electron, the gap in r²SCAN with a U was 0.1 to 0.7 eV too narrow in three, but about 0.8 too wide in the three whose measured gaps are only 0.1 to 0.2 eV.", "r²SCAN+U+rVV10 can choose the wrong magnetic order, or give one to a crystal that really has none.", "A U can give moments to a compound with one d electron that really has none, as it does the metal SrVO₃, and VO₂, whose ions really pair."], "caution": "Some of these results are doubtful; see the notes after them.", "structure": {"cell": {"a": 6.081, "b": 7.645, "c": 11.296}, "sites": [["N", "4c", 0.0147, 0.25, 0.3585], ["N", "4c", 0.4498, 0.25, 0.796], ["H", "4c", 0.073, 0.25, 0.6415], ["H", "4c", 0.304, 0.25, 0.841], ["H", "4c", 0.3868, 0.25, 0.0829], ["H", "4c", 0.4552, 0.25, 0.2263], ["H", "8d", 0.0335, 0.6385, 0.2454], ["H", "8d", 0.1117, 0.1419, 0.3708], ["Ti", "4a", 0, 0, 0], ["F", "4c", 0.1204, 0.25, 0.9836], ["F", "8d", 0.1129, 0.5338, 0.8346], ["F", "8d", 0.2223, 0.0637, 0.5612]], "relaxed_in": "r²SCAN+U+rVV10 (U = 1.4 eV on Ti)", "before_relaxation": {"source": "a measured one from the Crystallography Open Database", "space_group": "Pnma", "cell": {"a": 6.362, "b": 7.559, "c": 11.059}, "sites": [["N", "4c", 0.0083, 0.25, 0.3608], ["N", "4c", 0.4225, 0.25, 0.8047], ["H", "4c", 0.0269, 0.25, 0.64], ["H", "4c", 0.2975, 0.25, 0.8436], ["H", "4c", 0.3827, 0.25, 0.102], ["H", "4c", 0.487, 0.25, 0.22], ["H", "8d", 0.0679, 0.6523, 0.2589], ["H", "8d", 0.0803, 0.1525, 0.3807], ["Ti", "4a", 0, 0, 0], ["F", "4c", 0.075, 0.25, 0.9885], ["F", "8d", 0.1066, 0.5328, 0.8414], ["F", "8d", 0.2295, 0.0484, 0.5637]]}}, "values": {"formation_energy_eV_per_atom": -1.656, "energy_above_hull_meV_per_atom": 0, "band_gap_eV": 2.08, "gap_is_direct": true, "least_direct_gap_eV": 2.08, "density_g_per_cm3": 2.26, "volume_Å3_per_atom": 8.2, "magnetic_order": "ferromagnetic", "kind_of_order_is_decided_in_this_method": false, "net_moment_μB_per_formula_unit": 1.0, "dimensions_of_bonding": 1, "is_polar": false, "nearest_neighbours_Å": {"N–H": 1.02, "H–F": 1.83, "Ti–F": 1.89}, "neighbours": {"N1 and N2": "4 H at 1.02 to 1.03 Å", "H1": "1 N at 1.03 Å, facing 2 F at 1.92 Å (N–H···F 132°)", "H2, H3, H5 and H6": "1 N at 1.02 to 1.03 Å, facing 1 F at 1.83 to 1.97 Å (N–H···F 145 to 174°)", "H4": "1 N at 1.02 Å, facing 2 F at 2.10 Å (N–H···F 128°)", "Ti": "6 F (2 at 1.89, 2 at 2.01 and 2 at 2.05 Å) [TiF₆ octahedron, angles 85 to 95°]", "F1": "2 H at 1.96 and 1.97 Å (bonded to other atoms) and 2 Ti at 2.05 Å (Ti–F–Ti 137°)", "F2": "1 H at 1.83 Å (bonded to another atom) and 1 Ti at 2.01 Å", "F3": "1 Ti at 1.89 Å"}, "shortest_distances_of_other_pairs_Å": {"Ti–Ti": 3.82}, "lowest_mixture_of_other_formulas": [{"formula": "(NH4)2TiF6", "space_group": "P-3m1", "share_of_atoms": 0.531, "formation_energy_eV_per_atom": -1.803, "structure_is_from": "the Materials Project"}, {"formula": "Ti(NH3)2F4", "space_group": "P2_1/c", "share_of_atoms": 0.406, "formation_energy_eV_per_atom": -1.694, "structure_is_by_analogy": true}, {"formula": "H2", "share_of_atoms": 0.062}], "energy_above_that_mixture_meV_per_atom": -10}, "measured": ["Measured at an unlisted temperature: a = 6.362 Å, b = 7.559 Å and c = 11.059 Å (Dadachov and Eriksson, Acta Crystallographica C, 1999; COD 2009185). The relaxed volume is 1.3% smaller. In the measured cell, the relaxed fractional coordinates put every atom within 0.30 Å of its measured place. One Ti atom's 6 nearest F in the measured crystal lie at a mean of 1.92 Å, and in the relaxed one the same atoms lie at a mean of 1.98 Å. Either the calculation or the measurement may be at fault, since published coordinates are often much less sure than the cell.", "Measured: volume 8.31 Å³/atom (293 K, diffraction)."], "notes_on_the_results": {"notes": ["DFT reaches this structure both by itself and after a learned potential has taken the relaxation's first steps. No distortion of lower symmetry was looked for, except any that an order of spins or orbitals brings, so the crystal may be unstable against one.", "The lowest orders that were compared lie within 1 meV per magnetic atom of each other, so in this method the crystal would order only below about 10 K, if at all, unless other pairs of spins couple more strongly.", "Through its 6 F, Ti shares corners with 2 Ti (Ti–F–Ti 137°). That count leaves out N.", "The strongest bonds, judged by their lengths, form chains and separate NH₄ groups, and the shortest contact between those is H–F at 1.83 Å. Between atoms other than H it is N–F at 2.72 Å.", "The relaxed crystal is itself among the listed phases, one from the Materials Project, and the Materials Project or the COD lists a sample in its space group.", "The magnetic order is undecided, since the lowest states are too close to rank with confidence.", "Occupations of the d shells' natural orbitals, out of 1 for each spin, with U = 1.4 eV on Ti: Ti, majority 0.99, 0.21, 0.15, 0.11, 0.10 and minority 0.19, 0.15, 0.10, 0.09, 0.06.", "The electrons with a U may settle in several states, and this is the lowest that a search found in this cell.", "The band gap is direct, at Γ. Both edges of the gap belong to the majority spin."]}, "run_times": {"relaxation_and_ground_state": ["The learned potential PET-MAD, first guess at the structure, which DFT may not use (64 atoms): 29 s on 4 vCPUs (AMD EPYC).", "r²SCAN+U+rVV10 single point, 23 runs: from 11 s (64 atoms, 16 k-points, light settings) to 64 s (128 atoms, 12 k-points, spin-polarised, light settings) on 16 vCPUs (AMD EPYC), summing to 9.8 min.", "r²SCAN+U+rVV10 search for the lowest filling of the orbitals, 3 runs (64 atoms, 8 k-points, spin-polarised, light settings): 30 s to 12 min each on 16 vCPUs (AMD EPYC), summing to 24 min.", "r²SCAN+U+rVV10 relaxation, 7 runs (spin-polarised): from 44 s (64 atoms, 72 k-points, 2 steps) to 2.3 min (128 atoms, 36 k-points, 2 steps) on 16 vCPUs (AMD EPYC), summing to 8.1 min.", "r²SCAN+U+rVV10 single point with band energies, 2 runs (64 atoms, 72 k-points, spin-polarised): 30 s (bands at 4 k-points) and 65 s (bands at 59 k-points) on 16 vCPUs (AMD EPYC).", "Together these used 12 vCPU-hours."]}}